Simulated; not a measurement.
{"formula": "SrNi2Cu3", "space_group": "Cmcm", "property": "Bader charges", "method": {"name": "r²SCAN, with Bader's analysis of the density", "program": "our DFT code", "known_error": "In our tests on over 100 crystals, our DFT code's and VASP's mean charges of an element differed by 0.01 e in the median, and by about 0.3 e at most, in perchlorates, where our DFT code's match a calculation with all the electrons."}, "notes": ["Sites are numbered by element in the order of the structure's list, and are given only where an element's atoms differ by 0.05 e or more.", "A Bader charge is not an oxidation state: in a salt it's usually smaller, and in an alloy it also counts how the atoms share the space.", "Our own script averages the atoms' charges, and gives any maximum of the density on a bond between two like atoms of a non-metal or metalloid to those atoms.", "Electrons between the atoms, as in an electride, count as an atom's unless the density has a maximum there."], "values": {"mean_charges_e": {"Sr": 1.36, "Ni": -0.31, "Cu": -0.25}, "charges_of_unlike_sites_e": {"Cu1": -0.18, "Cu2": -0.28}, "mean_basin_volumes_Å3": {"Sr": 18.8, "Ni": 14.6, "Cu": 15.5}}, "structure": {"cell": {"a": 9.778, "b": 7.967, "c": 4.843}, "sites": [["Sr", "4c", 0, 0.1791, 0.25], ["Ni", "8e", 0.2913, 0, 0], ["Cu", "4c", 0, 0.5673, 0.25], ["Cu", "8g", 0.2015, 0.7635, 0.25]], "relaxed_in": "r²SCAN", "starting_structure": "a calculated one from the Alexandria database"}, "ground_state": {"method": "r²SCAN", "program": "our DFT code", "energy_above_hull_meV_per_atom": 27, "magnetic_order": "none"}, "run_times": {"this_property": ["Our DFT code, r²SCAN single point with Bader charges (12 atoms, 480 k-points): 21 s on 16 vCPUs (Intel Xeon)."]}}